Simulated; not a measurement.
{"formula": "Rb3Sc2CrTe6", "space_group": "C2/m", "property": "Bader charges", "method": {"name": "r²SCAN+rVV10, with Bader's analysis of the density", "program": "our DFT code", "known_error": "In our tests on over 100 crystals, our DFT code's and VASP's mean charges of an element differed by 0.01 e in the median, and by about 0.3 e at most, in perchlorates, where our DFT code's match a calculation with all the electrons."}, "notes": ["A Bader charge is not an oxidation state: in a salt it's usually smaller, and in an alloy it also counts how the atoms share the space.", "Our own script averages the atoms' charges, and gives any maximum of the density on a bond between two like atoms of a non-metal or metalloid to those atoms.", "The values leave out spin–orbit coupling.", "The remaining notes are on the crystal's structure and ground state.", "Without a U, the gap in r²SCAN+rVV10 of a compound with moments on an open d shell can be several times too narrow.", "With spin–orbit coupling a gap in r²SCAN+rVV10 is usually too narrow, so it needn't be nearer the real one than the gap without.", "r²SCAN+rVV10 can choose the wrong magnetic order, or give one to a crystal that really has none."], "caution": "The crystal's structure or ground state is in some doubt; see the notes after the results.", "structure": {"cell": {"a": 7.356, "b": 12.743, "c": 8.709, "beta": 106.39}, "sites": [["Rb", "2a", 0, 0, 0], ["Rb", "4g", 0, 0.328, 0], ["Sc", "4h", 0, 0.166, 0.5], ["Cr", "2d", 0, 0.5, 0.5], ["Te", "4i", 0.2429, 0, 0.6881], ["Te", "8j", 0.2218, 0.34, 0.6857]], "relaxed_in": "r²SCAN+rVV10", "starting_structure": "a calculated one from the Alexandria database"}, "values": {"mean_charges_e": {"Rb": 0.76, "Sc": 1.72, "Cr": 1.09, "Te": -1.13}, "mean_basin_volumes_Å3": {"Rb": 29.1, "Sc": 12.0, "Cr": 13.0, "Te": 44.6}}, "ground_state": {"method": "r²SCAN+rVV10", "program": "our DFT code", "energy_above_hull_meV_per_atom": 18, "magnetic_order": "ferromagnetic", "kind_of_order_is_decided_in_this_method": false}, "notes_on_the_results": {"notes": ["The remaining notes are on the crystal's structure and ground state.", "The magnetic order is undecided, since the lowest states are too close to rank with confidence.", "The gap depends on the order: in r²SCAN+rVV10 and on the same k-points, another state, with opposed spins and no net moment, has a gap that is 0.07 eV wider."]}, "run_times": {"this_property": ["Our DFT code, r²SCAN+rVV10 single point with Bader charges (12 atoms, 100 k-points, spin-polarised): 36 s on 16 vCPUs (AMD EPYC)."]}}